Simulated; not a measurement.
{"formula": "Sr2Pd3Ga9", "space_group": "C2/c", "property": "electric field gradients and quadrupole couplings", "method": {"name": "r²SCAN", "program": "our DFT code", "known_error": "In our tests on 74 crystals, 83 quadrupole couplings of various elements lay typically 10% from the measured ones, and within 25% four times in five, though small ones can be far off."}, "notes": ["The gradients are for atoms at rest. Vzz is the tensor's principal value of largest size. A coupling is the size of eQVzz/h, for the isotope's tabulated quadrupole moment Q (Stone, IAEA, INDC(NDS)-0833, 2021). A site's number counts its element's sites in the structure's order."], "caution": "Some of these results are doubtful; see the notes after them.", "values": {"sites": {"Sr": {"Vzz_1e21_V_per_m2": 0.86, "asymmetry": 0.16, "isotope": "87Sr", "quadrupole_coupling_size_MHz": 6.37, "highest_NQR_line_MHz": 1.06}, "Pd1": {"Vzz_1e21_V_per_m2": 2.19, "asymmetry": 0.72, "isotope": "105Pd", "quadrupole_coupling_size_MHz": 35.0, "highest_NQR_line_MHz": 9.69}, "Pd2": {"Vzz_1e21_V_per_m2": -1.36, "asymmetry": 0.9, "isotope": "105Pd", "quadrupole_coupling_size_MHz": 21.7, "highest_NQR_line_MHz": 5.83}, "Ga1": {"Vzz_1e21_V_per_m2": 3.89, "asymmetry": 0.3, "Vzz_axis": "at 81° to its shortest bond (to Pd)", "isotope": "69Ga", "quadrupole_coupling_size_MHz": 16.1, "highest_NQR_line_MHz": 8.15}, "Ga2": {"Vzz_1e21_V_per_m2": 5.67, "asymmetry": 0.07, "Vzz_axis": "at 78° to its shortest bond (to Pd)", "isotope": "69Ga", "quadrupole_coupling_size_MHz": 23.4, "highest_NQR_line_MHz": 11.7}, "Ga3": {"Vzz_1e21_V_per_m2": 3.76, "asymmetry": 0.19, "Vzz_axis": "at 86° to its shortest bond (to Pd)", "isotope": "69Ga", "quadrupole_coupling_size_MHz": 15.6, "highest_NQR_line_MHz": 7.83}, "Ga4": {"Vzz_1e21_V_per_m2": 8.83, "asymmetry": 0.07, "Vzz_axis": "at 79° to its shortest bond (to Pd)", "isotope": "69Ga", "quadrupole_coupling_size_MHz": 36.5, "highest_NQR_line_MHz": 18.3}, "Ga5": {"Vzz_1e21_V_per_m2": 5.02, "asymmetry": 0.12, "Vzz_axis": "at 80° to its shortest bond (to Pd)", "isotope": "69Ga", "quadrupole_coupling_size_MHz": 20.8, "highest_NQR_line_MHz": 10.4}}}, "structure": {"cell": {"a": 13.419, "b": 7.713, "c": 10.751, "beta": 114.66}, "sites": [["Sr", "8f", 0.1674, 0.0834, 0.2504], ["Pd", "4c", 0.25, 0.25, 0], ["Pd", "8f", 0.0836, 0.2469, 0.5], ["Ga", "4e", 0, 0.3815, 0.25], ["Ga", "8f", 0.0589, 0.0894, 0.9253], ["Ga", "8f", 0.1005, 0.3183, 0.7486], ["Ga", "8f", 0.1022, 0.4179, 0.061], ["Ga", "8f", 0.2215, 0.42, 0.4249]], "relaxed_in": "r²SCAN", "starting_structure": "a calculated one from the Alexandria database"}, "ground_state": {"method": "r²SCAN", "program": "our DFT code", "energy_above_hull_meV_per_atom": 44, "magnetic_order": "none"}, "notes_on_the_results": {"notes": ["By Löwdin's projections, Ga2's p orbital along the axis of Vzz holds 0.60 electrons, and the two across it 0.73 each on average; Ga4's p orbital along the axis of Vzz holds 0.53 electrons, and the two across it 0.74 each on average; Ga5's p orbital along the axis of Vzz holds 0.62 electrons, and the two across it 0.73 each on average. These counts move charge from anions to cations, so they compare only between sites with like neighbours, and to about 0.03 electron. In our tests such counts followed large changes of a gradient, but not always those of about 10%.", "The gradient at Pd1 and Pd2 is what is left of large parts that cancel. In our repeats of gradients over 0.3 × 10²¹ V/m² that passed our other checks, our DFT code's and VASP's sizes differed by over a quarter at 3 of 36 sites of Pd and 12 of 55 of Pt.", "At Sr, Pd1 and Pd2, a coarser mesh of k-points may change the gradient by up to a quarter, or by 0.04 × 10²¹ V/m² where it is small.", "Where the asymmetry is near 1, Vzz's sign and axis say little."]}, "run_times": {"this_property": ["Our DFT code, r²SCAN single point with electric field gradients, 2 runs (28 atoms): 44 s (108 k-points) and 63 s (192 k-points) on 16 vCPUs (Intel Xeon).", "Our DFT code, r²SCAN single point (28 atoms, 200 k-points): 1.7 min on 16 vCPUs (Intel Xeon).", "Together these used 55 vCPU-minutes."]}}